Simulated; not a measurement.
{"formula": "Ba3Ir4Ga4", "space_group": "I-43m", "property": "relaxed structure and formation energy", "method": {"name": "r²SCAN", "program": "dft", "known_error": "On alloys and other crystals with few anions or none in our tests, it missed measured formation enthalpies by 0.05 eV per atom and volumes by 1.5% on average. Its competing phases and elements may have used any of our builds. Put on one zero, their energies agreed within 0.13 meV per atom in nine of ten, but about one magnetic run in fifty ended in another state."}, "notes": ["A learned potential took the relaxation's first steps, and DFT finished it. No distortion of lower symmetry was looked for, except any that an order of spins or orbitals brings, so the crystal may be unstable against one.", "The values with spin–orbit coupling rest on a further run, with no atom moved. All the others leave it out.", "The hull is built from a list of measured and predicted phases of these elements, in the same method. Most of those were relaxed by a learned potential and then loosely by DFT, which in a few left the potential's cell as it was.", "In our tests the cohesive energies of 22 transition metals missed by 0.4 eV per atom on average, and a compound carries its elements' errors in proportion.", "The states at the Fermi level are averaged over about 0.1 eV.", "The formation energy is relative to bcc Ba, fcc Ir and α-Ga.", "Our list of phases has no other structure of this formula, so none was compared."], "caution": "Some of these results are doubtful; see the notes after them.", "values": {"formation_energy_eV_per_atom": -0.549, "energy_above_hull_meV_per_atom": 54, "cohesive_energy_eV_per_atom": 4.73, "band_gap_eV": 0.0, "states_at_fermi_level_per_eV_per_atom": 0.82, "unenhanced_sommerfeld_coefficient_mJ_per_K2_per_mol_of_atoms": 1.93, "density_g_per_cm3": 9.86, "volume_Å3_per_atom": 22.35, "magnetic_order": "none", "formation_energy_with_spin_orbit_eV_per_atom": -0.545, "band_gap_with_spin_orbit_eV": 0.0, "states_at_fermi_level_with_spin_orbit_per_eV_per_atom": 0.6, "dimensions_of_bonding": 3, "is_polar": false, "nearest_neighbours_Å": {"Ir–Ga": 2.49, "Ba–Ga": 3.24}, "neighbours": {"Ba": "8 Ga (4 at 3.24 and 4 at 3.76 Å), 4 Ir at 3.27 Å and 4 Ba at 3.95 Å", "Ir": "4 Ga (1 at 2.49 and 3 at 2.61 Å), 3 Ir at 2.83 Å and 3 Ba at 3.27 Å", "Ga": "4 Ir (1 at 2.49 and 3 at 2.61 Å) and 6 Ba (3 at 3.24 and 3 at 3.76 Å)"}, "lowest_mixture_of_other_formulas": [{"formula": "BaIr2Ga2", "space_group": "Fddd", "share_of_atoms": 0.758, "formation_energy_eV_per_atom": -0.648, "structure_is_from": "OQMD"}, {"formula": "Ba2IrGa", "space_group": "R3m", "share_of_atoms": 0.242, "formation_energy_eV_per_atom": -0.464, "structure_is_from": "OQMD"}], "energy_above_that_mixture_meV_per_atom": 54}, "structure": {"cell": {"a": 7.893}, "sites": [["Ba", "6b", 0, 0.5, 0.5], ["Ir", "8c", 0.1268, 0.1268, 0.1268], ["Ga", "8c", 0.3086, 0.3086, 0.3086]], "relaxed_in": "r²SCAN", "before_relaxation": {"source": "a calculated one, made by putting other elements into a structure from the Materials Project or the Crystallography Open Database and relaxing it with the learned potential PET-OMat", "space_group": "I-43m", "cell": {"a": 7.97}, "sites": [["Ba", "6b", 0, 0.5, 0.5], ["Ir", "8c", 0.1262, 0.1262, 0.1262], ["Ga", "8c", 0.3082, 0.3082, 0.3082]]}}, "notes_on_the_results": {"notes": ["The relaxed crystal is itself among the listed phases, one built by analogy with a form of Sr₃Ir₄Ga₄.", "No lower state came from starting with parallel or opposed spins.", "Spin–orbit coupling's change in the states at the Fermi level is so large that it may come from a sharp peak in the density of states, and is then unreliable."]}, "run_times": {"relaxation_and_ground_state": ["r²SCAN single point, 8 runs (11 atoms): from 9 s (5×5×5 k-mesh, light settings) to 30 s (5×5×5 k-mesh, spin-polarised, light settings) on 4 vCPUs (AMD EPYC), summing to 2.1 min.", "r²SCAN single point, 4 runs (22 atoms, 108 k-points, spin-polarised, light settings): 12 to 28 s each on 16 vCPUs (AMD EPYC), summing to 81 s.", "r²SCAN relaxation (11 atoms, 6×6×6 k-mesh, 5 steps): 21 s on 4 vCPUs (AMD EPYC).", "r²SCAN single point with band energies (11 atoms, 6×6×6 k-mesh, bands at 50 k-points): 28 s on 4 vCPUs (AMD EPYC).", "r²SCAN single point with density of states (11 atoms, 5×5×5 k-mesh, 10×10×10 k-mesh for the density of states): 20 s on 4 vCPUs (AMD EPYC).", "r²SCAN+SOC single point with density of states (11 atoms, 5×5×5 k-mesh, 10×10×10 k-mesh for the density of states): 24 s on 16 vCPUs (AMD EPYC).", "Together these used 41 vCPU-minutes."]}}